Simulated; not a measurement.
{"formula": "LaTaN2S", "space_group": "P4mm", "property": "orbital make-up of the electronic states", "method": {"name": "r²SCAN, with Löwdin's projections of the states", "program": "our DFT code", "known_error": "In our tests on 61 crystals, our DFT code and VASP agreed within 0.05 eV on a centre and 1 point on a share nine times in ten, but another choice of orbitals often changes a share by 10 to 60% of itself, and typically moves a centre by 0.1 eV, or by 0.3 for an early metal's d and 0.7 for a metal's p."}, "notes": ["Our DFT code projects the states on free atoms' orbitals, made orthogonal by Löwdin's method, and our own script averages over energy, so counts and shares are approximate.", "A shell's centre is the mean energy of the middle 80% of its filled states, over all its element's atoms, and its marks are the means around their 10% and 90% points. Its count includes its share of the bonds, so a formally empty shell has one too.", "What a shell has below the lowest energy that is counted, as in the 2s bands of N, O and F, is left out, so its count can be short.", "Energies are from the valence-band top, and states are counted down to −12 eV. A shell may have gaps between its marks, so its centre is a mean and needn't be a level. Weight in a distant band can pull a mark far out, and the centre too.", "The shares of the highest filled and the lowest empty state are means over any states that are degenerate with them. Those within 0.3 eV can differ, since a flatter band nearby can outweigh that state.", "The rest of the states lies in shells that aren't named, such as most elements' outer s, or in no orbital, as between the atoms. Most metals' empty p shells aren't projected on, so their neighbours' counts and shares take in part of that weight.", "The d shell of La is wide enough to take in part of the neighbours' states, so its weight in the filled states can be too high.", "The f shell of La is empty in the free atom, so its count is mixed in from other states, and its weight in the filled states depends much on the projection.", "These states are calculated without spin–orbit coupling, which would split Ta 5d."], "values": {"filled_shells": {"La 5d": {"electrons_per_atom": 1.4, "centre_eV": -2.95, "lower_mark_eV": -4.5, "upper_mark_eV": -1.1}, "La 4f": {"electrons_per_atom": 0.2, "centre_eV": -1.77, "lower_mark_eV": -3.8, "upper_mark_eV": -0.3}, "Ta 5d": {"electrons_per_atom": 2.7, "centre_eV": -3.55, "lower_mark_eV": -4.5, "upper_mark_eV": -1.7}, "N 2p": {"electrons_per_atom": 4.0, "centre_eV": -2.54, "lower_mark_eV": -4.5, "upper_mark_eV": -0.5}, "S 3p": {"electrons_per_atom": 4.7, "centre_eV": -2.85, "lower_mark_eV": -4.3, "upper_mark_eV": -1.6}}, "shares_within_0.3_eV_of_the_valence_band_top_percent": {"N 2p": 78, "La 5d": 7, "S 3p": 6, "La 4f": 4, "Ta 5d": 2, "the rest": 3}, "shares_within_0.3_eV_of_the_conduction_band_bottom_percent": {"Ta 5d": 65, "La 5d": 15, "S 3p": 3, "N 2p": 2, "La 4f": 1, "the rest": 14}, "shares_of_the_highest_filled_state_percent": {"N 2p": 82, "La 5d": 10, "La 4f": 8}, "shares_of_the_lowest_empty_state_percent": {"Ta 5d": 66, "La 5d": 15, "La 4f": 2, "S 3p": 1, "the rest": 16}}, "structure": {"cell": {"a": 3.935, "c": 5.813}, "sites": [["La", "1a", 0, 0, 0], ["Ta", "1b", 0.5, 0.5, 0.3457], ["N", "2c", 0.5, 0, 0.2474], ["S", "1b", 0.5, 0.5, 0.7517]], "relaxed_in": "r²SCAN", "starting_structure": "a calculated one from the Alexandria database"}, "ground_state": {"method": "r²SCAN", "program": "our DFT code", "energy_above_hull_meV_per_atom": 124, "magnetic_order": "none"}, "notes_on_the_results": {"notes": ["The remaining notes are on the crystal's structure and ground state.", "At its size, the gap in r²SCAN is typically 20 to 40% too narrow, by our tests, and can be under half the real one."]}, "run_times": {"this_property": ["Our DFT code, r²SCAN single point with density of states (5 atoms, 245 k-points, 1,960-point k-mesh for the density of states): 20 s on 4 vCPUs (AMD EPYC)."]}}